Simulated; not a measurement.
{"material": "Cmcm CaTi₂O₄(021) on Fm-3m TiC(100)", "family": "joints between two conductors", "design": {"substrate": "TiC", "film": "CaTi2O4", "fit": 1}, "method": "One abrupt interface between two stoichiometric slabs in vacuum, at 0 K, with the film strained to the substrate. Indices are on the axes of each space group's standard setting. Each crystal was relaxed beforehand in r²SCAN+rVV10 in VASP. The learned potential PET-MAD ranked its faces and endings, and with D3 chose the arrangement, and but for magnetic metals and some other magnets set the film's thinning and inner displacements and each slab's far face, which DFT holds as they are. r²SCAN+rVV10 in our DFT code (PAW, 480 eV, dipole correction) relaxed up to 6 Å on each side of the interface, and the same atoms of each slab alone, for up to three pairs of endings. The values are those of the pair with the highest work of separation less the cost of its two cuts, which is the potential's less what the bare slabs gain in DFT.", "check_against_measurements": {"summary": "The works were compared with published values for 30 pairs. The 6 pairs of solid elements, whose values rest on estimated surface energies, were 0.27 J/m² off (root mean square), but the 24 of a metal on a carbide, nitride or boride, mostly measured as liquid drops and then raised by 28% (the median by which the solid metals' calculated surface energies exceed their liquids' measured surface tensions), were 1.3 J/m² too high on average, and their differences hardly beat predicting none (1.15 against 1.26 J/m²). The work functions of 41 faces, nearly all of elements, were 0.31 eV off, and 0.11 eV too low on average. Works between other compounds, and the distance, are unchecked. About a fifth of the library was added after this comparison: most of its magnets, ordered alloys and semimetals, every crystal of over 24 atoms, and those with Pr, Nd or a noble gas.", "properties": {"work of separation": {"bar": "missed, with an error in a change of 1.18 J/m², against a bar of 0.45 and 1.44 for predicting no change", "least_change_taken_as_resolved": "1.45 J/m²"}, "contact potential": {"bar": "missed, with an error in a change of 0.41 eV, against a bar of 0.30 and 0.82 for predicting no change", "least_change_taken_as_resolved": "0.45 eV"}}}, "warnings": ["Nothing tests how far the two crystals would react in time, or whether this interface could be grown. Other faces, endings or oxygen contents can give very different values."], "substrate": {"formula": "TiC", "space_group": "Fm-3m", "lattice_lengths_A": [4.326, 4.326, 4.326], "face": "(100)", "cells_in_the_ending": 1, "outer_planes_before_relaxing": "TiC, TiC at 2.2 Å", "on_the_relaxed_bare_face": "each element's outermost atom lies at a depth of 0.0 Å for C and 0.1 Å for Ti", "bare_work_function_eV": 4.6}, "film": {"formula": "CaTi2O4", "space_group": "Cmcm", "lattice_lengths_A": [3.07, 9.7, 10.027], "face": "(021)", "cells_in_the_ending": 1, "outer_planes_before_relaxing": "Ti₂O₂, O at 0.8 Å, Ti₂O₂ at 1.5 Å, CaO at 2.8 Å", "on_the_relaxed_bare_face": "each element's outermost atom lies at a depth of 0.0 Å for Ti, 0.2 Å for O and 3.0 Å for Ca", "note": "The lattice lengths are the unstrained crystal's, and the bare levels the strained film's.", "bare_work_function_eV": 3.87}, "fit": "2 cells of CaTi₂O₄(021) on 7 of TiC(100), with [100] along [011], in 65.5 Å² and 168 atoms; the film is strained by −0.4% and −3.9% in the plane and +1.9% along its normal", "values": {"work_of_separation_J_per_m2": 2.9, "shortest_distance_across_A": 2.18, "contact_potential_eV": -0.74}, "standard_errors": {}, "definitions": {"work_of_separation_J_per_m2": "The energy to part the interface into two relaxed slabs, with the film still strained.", "shortest_distance_across_A": "The shortest distance between an atom of the substrate and one of the film.", "contact_potential_eV": "The film's work function less the substrate's, on the bare faces that join."}, "search": ["the learned potential PET-MAD, with D3's dispersion, relaxed 30 placings of 3 pairs of endings, and has a work of separation of 3.23 J/m² for this one", "TiC ends, before relaxing and in one cell of its face, in TiC, TiC at 2.2 Å", "CaTi₂O₄ ends, before relaxing and in one cell of its face, in Ti₂O₂, O at 0.8 Å, Ti₂O₂ at 1.5 Å, CaO at 2.8 Å"], "other_endings": ["in the same DFT with CaTi₂O₄ ending in Ca₂O, O at 0.4 Å, Ti₂O₂ at 1.5 Å, O at 2.2 Å, which ranks 1.46 J/m² behind: contact potential −1.74 eV and work of separation 1.53 J/m², with a bare work function of 2.86 eV for CaTi₂O₄ and Ca–C nearest across (its joined cell's furthest atom, of O, moved 0.34 Å)"], "bonding": "shortest distance across 2.18 Å (O–Ti, the film's atom first); contacts within 1.17 times their covalent radii and 0.7 Å of both atoms' shortest: O–Ti 3.1 per nm² at 2.18–2.61 Å, Ti–C 10.7 per nm² at 2.19–2.54 Å, Ti–Ti 10.7 per nm² at 2.60–2.82 Å", "structure": {"cell_A": [[3.059, 0.0, 0.0], [0.0, 21.412, 0.0], [0.0, 0.0, 38.4]], "symbols": "Ti C Ti C Ti C Ti C Ti C Ti C Ti C Ti C Ti C Ti C Ti C Ti C Ti C Ti C Ti C Ti C Ti C Ti C Ti C Ti C Ti C Ti C Ti C Ti C Ti C Ti C Ti C Ti C Ti C Ti C Ti C Ti C Ti C Ti C Ti C Ti C Ti C Ti C Ti C Ti C Ti C Ti C O Ca O Ca O Ti Ti O O O O O Ti Ti O Ca O Ca O Ti Ti O O O O O Ti Ti O Ca O Ca O Ti Ti O O O O O Ti Ti O Ca O Ca O Ti Ti O O O O O Ti Ti O Ca O Ca O Ti Ti O O O O O Ti Ti O Ca O Ca O Ti Ti O O O O O Ti Ti", "substrate_atoms": 84, "positions_from_the_learned_potential_A": [[1.53, 1.53, 6.79], [3.06, 0.0, 6.69], [3.06, 0.0, 8.88], [1.53, 1.53, 8.86], [1.53, 1.53, 11.02], [3.06, 21.41, 11.01], [0.0, 0.0, 13.22], [1.53, 1.52, 13.21], [1.53, 1.52, 15.35], [0.0, 21.4, 15.5], [0.0, 0.18, 17.63], [1.53, 1.64, 17.67], [1.53, 4.59, 6.79], [3.06, 3.06, 6.69], [3.06, 3.06, 8.88], [1.53, 4.59, 8.86], [1.53, 4.59, 11.02], [3.06, 3.06, 11.01], [0.0, 3.06, 13.18], [1.53, 4.59, 13.19], [1.53, 4.61, 15.33], [0.0, 3.07, 15.32], [0.01, 3.09, 17.32], [1.54, 4.6, 17.68], [1.53, 7.65, 6.79], [3.06, 6.12, 6.69], [3.06, 6.12, 8.88], [1.53, 7.65, 8.86], [1.53, 7.65, 11.02], [3.06, 6.12, 11.01], [0.0, 6.11, 13.18], [1.53, 7.63, 13.17], [1.53, 7.64, 15.3], [0.0, 6.12, 15.41], [0.0, 6.18, 17.5], [1.53, 7.73, 17.53], [1.53, 10.71, 6.79], [3.06, 9.18, 6.69], [3.06, 9.18, 8.88], [1.53, 10.71, 8.86], [1.53, 10.71, 11.02], [3.06, 9.18, 11.01], [0.0, 9.16, 13.14], [1.53, 10.71, 13.16], [1.53, 10.72, 15.25], [0.0, 9.17, 15.24], [0.01, 9.2, 17.23], [1.53, 10.66, 17.46], [1.53, 13.77, 6.79], [3.06, 12.24, 6.69], [3.06, 12.24, 8.88], [1.53, 13.76, 8.86], [1.53, 13.77, 11.02], [3.06, 12.23, 11.01], [0.0, 12.23, 13.15], [1.53, 13.76, 13.18], [1.53, 13.74, 15.23], [3.06, 12.25, 15.38], [0.0, 12.13, 17.44], [1.54, 13.71, 18.11], [1.53, 16.82, 6.79], [3.06, 15.29, 6.69], [3.06, 15.3, 8.88], [1.53, 16.82, 8.86], [1.53, 16.83, 11.02], [3.06, 15.29, 11.01], [3.06, 15.31, 13.15], [1.53, 16.83, 13.17], [1.52, 16.82, 15.27], [3.05, 15.25, 15.31], [3.05, 15.3, 17.29], [1.52, 16.71, 17.42], [1.53, 19.88, 6.79], [3.06, 18.35, 6.69], [3.06, 18.36, 8.88], [1.53, 19.88, 8.86], [1.53, 19.89, 11.02], [3.06, 18.35, 11.01], [3.06, 18.38, 13.19], [1.53, 19.89, 13.25], [1.53, 19.89, 15.4], [3.05, 18.37, 15.39], [3.04, 18.16, 17.43], [1.53, 19.77, 18.04], [1.56, 8.41, 31.71], [0.03, 1.71, 31.46], [0.03, 4.43, 31.34], [0.03, 6.93, 31.37], [1.56, 0.09, 31.23], [1.56, 4.41, 30.12], [0.03, 20.38, 30.43], [1.56, 2.48, 29.93], [1.56, 6.28, 29.78], [0.03, 8.74, 29.33], [0.03, 0.41, 28.77], [0.03, 4.22, 28.68], [1.56, 7.69, 28.47], [0.03, 2.24, 28.47], [0.03, 6.68, 27.41], [1.56, 21.12, 27.22], [1.56, 2.32, 27.1], [1.56, 4.97, 27.04], [1.56, 8.71, 26.78], [0.03, 2.36, 25.73], [0.03, 7.7, 25.71], [0.03, 0.42, 25.49], [0.03, 4.26, 25.46], [1.56, 6.65, 24.89], [1.56, 19.76, 24.3], [1.56, 2.17, 24.28], [0.03, 5.58, 24.06], [1.56, 0.24, 24.04], [1.56, 4.6, 23.05], [1.56, 8.35, 22.66], [0.03, 0.31, 22.63], [0.03, 2.91, 22.58], [0.03, 6.61, 22.42], [1.57, 0.37, 21.13], [1.56, 5.66, 21.31], [1.57, 19.83, 21.09], [1.56, 2.24, 21.02], [0.03, 4.54, 20.57], [1.56, 7.01, 20.15], [0.03, 0.19, 19.84], [1.54, 3.56, 19.56], [1.55, 8.77, 19.54], [0.03, 19.12, 31.71], [1.56, 12.42, 31.46], [1.56, 15.14, 31.34], [1.56, 17.64, 31.37], [0.03, 10.8, 31.23], [0.03, 15.11, 30.12], [1.56, 9.68, 30.43], [0.03, 13.19, 29.93], [0.03, 16.98, 29.78], [1.56, 19.44, 29.33], [1.56, 11.12, 28.77], [1.56, 14.93, 28.68], [0.03, 18.4, 28.47], [1.56, 12.95, 28.47], [1.56, 17.39, 27.41], [0.03, 10.41, 27.22], [0.03, 13.03, 27.1], [0.03, 15.68, 27.04], [0.03, 19.41, 26.78], [1.56, 13.07, 25.73], [1.56, 18.41, 25.71], [1.56, 11.13, 25.49], [1.56, 14.96, 25.46], [0.03, 17.36, 24.89], [0.03, 9.04, 24.3], [0.03, 12.87, 24.29], [1.56, 16.3, 24.02], [0.03, 10.92, 24.09], [0.03, 15.34, 23.01], [0.03, 19.06, 22.69], [1.56, 10.95, 22.69], [1.56, 13.62, 22.62], [1.56, 17.33, 22.32], [0.03, 10.95, 21.14], [0.03, 16.4, 21.16], [0.03, 9.04, 21.04], [0.03, 12.88, 21.11], [1.56, 15.2, 20.58], [0.03, 17.76, 19.94], [1.56, 10.85, 20.05], [0.05, 14.06, 19.66], [0.11, 19.62, 19.64]], "relaxed_positions_A": [[1.53, 1.53, 6.79], [3.06, 0.0, 6.69], [3.06, 0.0, 8.88], [1.53, 1.53, 8.86], [1.53, 1.53, 11.02], [3.06, 21.41, 11.01], [0.0, 0.0, 13.21], [1.53, 1.53, 13.23], [1.53, 1.54, 15.35], [0.0, 21.43, 15.53], [0.0, 0.22, 17.71], [1.53, 1.68, 17.73], [1.53, 4.59, 6.79], [3.06, 3.06, 6.69], [3.06, 3.06, 8.88], [1.53, 4.59, 8.86], [1.53, 4.59, 11.02], [3.06, 3.06, 11.01], [0.0, 3.06, 13.17], [1.53, 4.59, 13.2], [1.53, 4.63, 15.3], [0.0, 3.08, 15.33], [0.0, 3.16, 17.33], [1.53, 4.62, 17.66], [1.53, 7.65, 6.79], [3.06, 6.12, 6.69], [3.06, 6.12, 8.88], [1.53, 7.65, 8.86], [1.53, 7.65, 11.02], [3.06, 6.12, 11.01], [0.0, 6.12, 13.17], [1.53, 7.64, 13.17], [1.53, 7.66, 15.29], [0.0, 6.14, 15.4], [0.0, 6.19, 17.48], [1.53, 7.73, 17.55], [1.53, 10.71, 6.79], [3.06, 9.18, 6.69], [3.06, 9.18, 8.88], [1.53, 10.71, 8.86], [1.53, 10.71, 11.02], [3.06, 9.18, 11.01], [0.0, 9.17, 13.14], [1.53, 10.72, 13.16], [1.53, 10.72, 15.24], [0.0, 9.19, 15.26], [0.0, 9.22, 17.27], [1.53, 10.7, 17.44], [1.53, 13.77, 6.79], [3.06, 12.24, 6.69], [3.06, 12.24, 8.88], [1.53, 13.76, 8.86], [1.53, 13.77, 11.02], [3.06, 12.23, 11.01], [0.0, 12.24, 13.14], [1.53, 13.77, 13.18], [1.53, 13.75, 15.23], [3.06, 12.27, 15.36], [0.0, 12.15, 17.43], [1.53, 13.76, 18.1], [1.53, 16.82, 6.79], [3.06, 15.29, 6.69], [3.06, 15.3, 8.88], [1.53, 16.82, 8.86], [1.53, 16.83, 11.02], [3.06, 15.29, 11.01], [3.06, 15.31, 13.14], [1.53, 16.84, 13.18], [1.53, 16.84, 15.27], [3.06, 15.27, 15.32], [3.06, 15.33, 17.33], [1.53, 16.72, 17.42], [1.53, 19.88, 6.79], [3.06, 18.35, 6.69], [3.06, 18.36, 8.88], [1.53, 19.88, 8.86], [1.53, 19.89, 11.02], [3.06, 18.35, 11.01], [3.06, 18.38, 13.19], [1.53, 19.9, 13.25], [1.53, 19.91, 15.4], [3.06, 18.38, 15.39], [3.06, 18.2, 17.45], [1.54, 19.75, 18.06], [1.55, 8.33, 31.75], [0.02, 1.63, 31.5], [0.02, 4.36, 31.38], [0.02, 6.85, 31.42], [1.55, 0.01, 31.27], [1.55, 4.33, 30.16], [0.02, 20.31, 30.47], [1.55, 2.4, 29.97], [1.55, 6.2, 29.82], [0.02, 8.66, 29.37], [0.02, 0.34, 28.82], [0.02, 4.15, 28.72], [1.55, 7.61, 28.51], [0.02, 2.17, 28.51], [0.02, 6.6, 27.45], [1.55, 21.04, 27.26], [1.55, 2.24, 27.14], [1.55, 4.89, 27.08], [1.55, 8.63, 26.82], [0.02, 2.28, 25.77], [0.02, 7.63, 25.75], [0.02, 0.34, 25.53], [0.02, 4.18, 25.5], [1.55, 6.57, 24.93], [1.55, 19.69, 24.33], [1.55, 2.1, 24.34], [0.02, 5.51, 24.11], [1.55, 0.16, 24.07], [1.55, 4.53, 23.09], [1.55, 8.26, 22.7], [0.02, 0.27, 22.69], [0.02, 2.85, 22.66], [0.02, 6.52, 22.43], [1.55, 0.29, 21.2], [1.55, 5.58, 21.33], [1.55, 19.79, 21.15], [1.55, 2.18, 21.1], [0.01, 4.41, 20.59], [1.55, 6.93, 20.19], [0.02, 0.15, 19.89], [1.54, 3.4, 19.6], [1.54, 8.69, 19.56], [0.02, 19.04, 31.75], [1.55, 12.34, 31.5], [1.55, 15.06, 31.38], [1.55, 17.56, 31.42], [0.02, 10.72, 31.27], [0.02, 15.03, 30.16], [1.55, 9.6, 30.47], [0.02, 13.11, 29.97], [0.02, 16.9, 29.82], [1.55, 19.36, 29.37], [1.55, 11.04, 28.82], [1.55, 14.85, 28.72], [0.02, 18.32, 28.51], [1.55, 12.87, 28.51], [1.55, 17.31, 27.45], [0.02, 10.33, 27.26], [0.02, 12.95, 27.14], [0.02, 15.6, 27.08], [0.02, 19.34, 26.82], [1.55, 12.99, 25.77], [1.55, 18.33, 25.75], [1.55, 11.05, 25.53], [1.55, 14.89, 25.5], [0.02, 17.28, 24.93], [0.02, 8.96, 24.34], [0.02, 12.81, 24.35], [1.55, 16.22, 24.06], [0.02, 10.85, 24.13], [0.02, 15.27, 23.06], [0.02, 18.98, 22.71], [1.55, 10.92, 22.73], [1.55, 13.55, 22.67], [1.55, 17.27, 22.37], [0.02, 10.87, 21.17], [0.02, 16.35, 21.2], [0.02, 8.98, 21.17], [0.02, 12.82, 21.14], [1.55, 15.12, 20.65], [0.02, 17.72, 20.01], [1.55, 10.78, 20.07], [0.01, 14.03, 19.71], [0.04, 19.58, 19.65]], "largest_force_eV_per_A": 0.05}, "run_times": ["structure search with the learned potential PET-MAD and D3 (168 atoms): 279 s on 16 vCPUs (AMD EPYC).", "r²SCAN+rVV10 relaxation of a slab in our DFT code, 4 runs (84 to 168 atoms): 506 to 6,179 s each on 16 vCPUs (AMD EPYC, Intel Xeon).", "r²SCAN+rVV10 single point of a slab in our DFT code, 3 runs (84 to 168 atoms): 261 to 1,561 s each on 16 vCPUs (AMD EPYC).", "r²SCAN+rVV10 relaxation of a slab in our DFT code, 2 runs (84 to 168 atoms): 80 to 914 s each on 16 vCPUs (AMD EPYC, Intel Xeon).", "r²SCAN+rVV10 single point of a slab in our DFT code, 2 runs (84 to 168 atoms): 95 to 330 s each on 16 vCPUs (AMD EPYC)."]}